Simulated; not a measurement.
{"property": "adsorption energy beyond DFT", "adsorbate": "H2S", "adsorbate_name": "hydrogen sulfide", "adsorbate_formula": "H2S", "surface": "α-quartz SiO₂(0001) with 9.7 geminal silanols per nm²", "series": ["Adsorption of the hydrides of Si, P, S and Cl on α-quartz SiO₂(0001) with 9.7 geminal silanols per nm², changing the element", "Adsorption of the hydrides of group 16 on α-quartz SiO₂(0001) with 9.7 geminal silanols per nm², changing the element", "Adsorption of H2S and the thiols, RSH, on α-quartz SiO₂(0001) with 9.7 geminal silanols per nm², changing the group R", "Adsorption of H2S on hydroxylated SiO₂, changing its form and face", "Adsorption of H2S on α-quartz SiO₂(0001), changing how the surface is ended"], "definition": "The energy of the slab with one adsorbate, less those of the relaxed clean slab and the free adsorbate, so that a negative one means binding. It has no zero-point, thermal or spin–orbit term.", "slab": "The slab was cut from the bulk crystal, with five planes of Si. Its lowest layers are held at the bulk's places, and their cut bonds are capped with OH. Its top was annealed with the learned potential PET-MAD-S 1.6, and r²SCAN+rVV10 then chose among several forms. Its cell has 35 Si, 84 O and 28 H, and one adsorbate on one side, which is 0.70 per nm².", "structures": "A value beyond DFT is from single points on r²SCAN+rVV10's lattice and structures, and not at its own minimum. The structure with the adsorbate is the lowest found in which it stays whole, from poses that learned potentials proposed. No atom of it is within bonding distance of the surface, and it has no ordinary hydrogen bond.", "methods": {"RPA": "Exact exchange and the RPA's correlation on PBEsol's orbitals, with PAW, cutoffs of 570 eV for the orbitals and 200 eV for the response, and the DFT code's own corrections for that cutoff and for the mesh. It takes the whole slab, without spin, in a cell 22 Å high, with the Γ point, and the free adsorbate in a box. rSE adds renormalised single excitations.", "CCSD(T)-corrected": "The slab's value in RPA+rSE, plus CCSD(T)'s less RPA+rSE's on the slab's atoms that lie round the adsorbate, which are cut alike from the clean slab. With H on their 12 cut bonds they make a cluster of 5 separate pieces, H8O8Si3, 2 × H4OSi and 2 × H2O. CCSD(T) is MP2, extrapolated from triple- and quadruple-zeta sets with half of the counterpoise correction, plus its difference from MP2 in the smaller set, with frozen cores, frozen natural orbitals and a tolerance of 1 meV. The sets are correlation-consistent, with diffuse functions on O and S. The cluster's RPA is extrapolated like its MP2, and its functionals take the larger set.", "the functionals": "Plane-wave PAW DFT, with a dipole correction and Gaussian smearing of 0.01 eV, extrapolated to none. r²SCAN+rVV10 relaxed the slabs at a cutoff of 570 eV with the Γ point. rev-vdW-DF2, RPBE-D3, HSE06-D3 and ωB97M-V are self-consistent single points on those structures, at 510 eV (570 for ωB97M-V). D3 is the dftd3 library's, with zero damping for RPBE and Becke–Johnson damping for HSE06. The free adsorbate is in a box, at Γ. The DFT code's cutoffs are the middle of a smooth edge, and its single points have its search for lower electronic states. The slab's runs have no spin, and that with the adsorbate was tested for a magnetic state."}, "known_errors": {"beyond DFT": "Against 14 measured energies of small molecules on hydroxylated silica, CCSD(T)-corrected erred by 0.43 eV (79%) on average, nearly all by binding too strongly, which missed our marks; r²SCAN+rVV10 erred by 0.51 eV (95%) in the same cases. All but one set a powder against the best site of one patch of glass, which is a hollow or a strained Si. In tests of convergence alone, a finer mesh or a higher response cutoff moved the RPA by 0.01 eV (1%) on average. A larger cluster moved the corrected value by 0.01 eV (1%). It also keeps the difference between RPA+rSE in plane waves and in Gaussians, which was 0.02 eV (2%) on average and 0.09 eV at most.", "the functionals": "Against 14 measured energies of small molecules on hydroxylated silica, r²SCAN+rVV10 failed our check. It missed them by 0.51 eV on average (95% of their mean), mostly binding too strongly, and changes between like cases by 0.30 eV (326%). The other methods' errors in the energies were 83% in rev-vdW-DF2, 78% in RPBE-D3, 101% in HSE06-D3 and 93% in ωB97M-V. All but one of those cases set a powder against the best site of a small patch of glass, which has deep hollows and strained Si. They leave out additions across a Si–O bond, by a rule made after the first results. On quartz, the one crystal, r²SCAN+rVV10's error was 5%. In 76 adsorptions of molecules on silicon and, less often, its oxide and nitride, mostly weak ones, the mean differences from our values corrected to CCSD(T) were 8% (0.05 eV) for r²SCAN+rVV10, 10% for rev-vdW-DF2, 12% for ωB97M-V, 15% for RPBE-D3 and 17% for HSE06-D3. In 70 random cases, two searches that were at least as thorough as this one differed by over 0.05 eV in five (by up to 1.2 eV, or about 50%), and in a sixth only one of them found a minimum with the molecule whole. So a lower structure is missed in a few per cent or more. In 25 cases, 1.3 to 2 times the area moved the energy by 0.02 eV on average (1%), and 0.19 at most. In 27 cases on nine crystalline faces, a slab half as thick again moved it by 0.01 eV on average (1%) and 0.08 at most, but on rutile TiO₂(110) the thickness moved it by up to 0.3 eV (12%)."}, "adsorption_energy_eV": {"CCSD(T)-corrected": -0.22, "RPA+rSE": -0.23, "RPA": -0.17, "r²SCAN+rVV10": -0.27, "rev-vdW-DF2": -0.21, "RPBE-D3": -0.21, "HSE06-D3": -0.26, "ωB97M-V": -0.26}, "agreement": "All the methods agree on the sign.", "parts_of_RPA+rSE_eV": {"without_correlation": 0.18, "RPA_correlation": -0.35, "single_excitations": -0.06}, "the_cluster": {"adsorption_energy_on_it_alone_eV": {"r²SCAN+rVV10": -0.2, "ωB97M-V": -0.19, "Hartree–Fock": 0.12, "MP2": -0.17, "RPA": -0.11, "RPA+rSE": -0.17, "CCSD(T)": -0.16}, "the_slab's_CCSD(T)_value_with_r²SCAN+rVV10_in_place_of_RPA+rSE_eV": -0.23, "whole_counterpoise_correction_of_extrapolated_MP2_eV": 0.006, "largest_T1_diagnostic": 0.012, "structure": {"about": "In Å, with z along the outward normal. The cluster's last 12 H are its caps.", "adsorbate": ["S 0.00 0.00 0.00", "H -0.54 -1.23 0.03", "H 1.20 -0.45 0.41"], "cluster": ["Si 0.05 0.26 -4.88", "O 1.12 1.36 -4.36", "O -2.56 -1.83 -4.38", "O -0.40 -0.59 -3.59", "O 3.28 2.62 -3.57", "Si -1.65 -1.47 -3.08", "Si -2.56 3.31 -3.08", "Si 2.96 -3.06 -3.08", "Si 2.04 1.72 -3.07", "O -2.57 -0.57 -2.07", "O 2.05 -2.17 -2.05", "O 1.13 2.63 -2.07", "O -1.66 -5.35 -2.08", "H -3.53 -0.76 -2.10", "H 1.09 -2.33 -2.08", "H 0.18 2.40 -2.02", "H -2.61 -5.55 -2.09", "O -1.83 2.06 -2.37", "O 2.79 0.47 -2.37", "O 1.85 5.25 -2.37", "O -0.93 -2.72 -2.35", "H -2.23 1.19 -2.18", "H 2.36 -0.38 -2.16", "H 1.45 4.38 -2.18", "H -1.33 -3.60 -2.20", "H 0.70 -0.59 -5.91", "H -1.14 0.90 -5.49", "H -3.20 -2.48 -4.68", "H 3.55 3.11 -4.35", "H -3.40 2.99 -4.27", "H -1.42 4.14 -3.53", "H -3.40 4.13 -2.17", "H 2.12 -3.38 -4.26", "H 4.10 -2.23 -3.53", "H 3.64 -4.21 -2.43", "H -1.11 -5.88 -2.67", "H 1.41 5.99 -2.79"]}}, "run_times": ["r²SCAN+rVV10 and ωB97M-V on capped clusters or the free adsorbate, in a quadruple-zeta basis, in the DFT code (40 atoms): 12 s on one H200.", "r²SCAN+rVV10 and ωB97M-V on capped clusters or the free adsorbate, in a quadruple-zeta basis, in the DFT code (3 atoms): 3 s on 16 vCPUs (AMD EPYC).", "MP2 on capped clusters or the adsorbate, in triple- and quadruple-zeta bases, in the DFT code (37 atoms): 88 s on one H200.", "MP2 on capped clusters or the adsorbate, in triple- and quadruple-zeta bases, in the DFT code (3 atoms): 4 s on 16 vCPUs (AMD EPYC).", "the RPA on PBEsol's orbitals, for capped clusters or the adsorbate, in triple- and quadruple-zeta bases, in the DFT code (37 atoms): 90 s on one H200.", "the RPA on PBEsol's orbitals, for capped clusters or the adsorbate, in triple- and quadruple-zeta bases, in the DFT code (3 atoms): 4 s on 16 vCPUs (AMD EPYC).", "CCSD(T) on capped clusters or the free adsorbate, in a triple-zeta basis, in the DFT code (40 atoms): 27 s on one H100.", "CCSD(T) on capped clusters or the free adsorbate, in a triple-zeta basis, in the DFT code (3 atoms): 2 s on 16 vCPUs (AMD EPYC).", "the RPA on PBEsol's orbitals, in the DFT code (150 atoms): 68 s on one H100.", "the RPA on PBEsol's orbitals, in the DFT code, 2 runs (3 to 147 atoms): 19 to 59 s each on one H200."]}